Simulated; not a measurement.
{"formula": "Ag2FeNpO6", "space_group": "C2/m", "property": "refractive index and optical absorption", "method": {"name": "r²SCAN+U by independent particles, moved to HSE06's gap, without excitons, local fields, phonons or spin–orbit coupling", "program": "dft", "known_error": "We have no test on magnets, and in our tests on 54 other crystals with direct gaps over 1.2 eV, it missed the refractive index measured below the gap by 3% on average."}, "notes": ["Spin–orbit coupling, which is left out, narrows the band gap by an estimated 0.13 eV, and may move the onsets by as much.", "HSE06 can hold up moments and open a false gap in a compound that is really a metal, as many with one d electron or a mixed valence are.", "The onsets share the error of HSE06's gap. In our tests on 44 magnetic insulators of 3d metals, HSE06 missed the measured gap, mostly an edge of absorption, by 0.7 eV on average, and was usually too wide.", "The remaining notes are on the crystal's structure and ground state.", "In our tests on oxides, the gap in r²SCAN with a U missed measured ones by 0.5 eV on average, and was about as often too wide as too narrow.", "With spin–orbit coupling a gap in r²SCAN+U is usually too narrow, so it needn't be nearer the real one than the gap without.", "r²SCAN+U can choose the wrong magnetic order, or give one to a crystal that really has none."], "caution": "Some of these results are doubtful; see the notes after them.", "values": {"refractive_index_at_long_wavelengths": 2.66, "electronic_permittivity": 7.06, "refractive_index_at_589_nm": 3.15, "refractive_index_at_589_nm_by_polarisation": {"at 11° from a": 3.05, "at 6° from b": 3.15, "at 25° from c": 3.25}, "birefringence_at_long_wavelengths": 0.051, "birefringence_at_589_nm": 0.204, "abbe_number": null, "onset_of_direct_absorption_at_1_per_μm_eV": 2.13, "onset_above_band_gap_eV": 0.17, "onset_of_direct_absorption_at_10_per_μm_eV": 2.45, "direct_absorption_at_589_nm_per_μm": 0.49, "efficiency_of_an_ideal_solar_cell_0.5_μm_thick_by_direct_absorption_percent": 18.5}, "structure": {"cell": {"a": 9.58, "b": 5.682, "c": 5.531, "beta": 125.15}, "sites": [["Ag", "4i", 0.2485, 0, 0.7585], ["Fe", "2a", 0, 0, 0], ["Np", "2d", 0, 0.5, 0.5], ["O", "4i", 0.2496, 0, 0.3444], ["O", "8j", 0.049, 0.248, 0.8]], "relaxed_in": "r²SCAN+U (U = 2.5 eV on Fe)", "starting_structure": "a calculated one from the Alexandria database"}, "ground_state": {"method": "r²SCAN+U", "program": "dft", "energy_above_hull_meV_per_atom": 52, "magnetic_order": "antiferromagnetic"}, "notes_on_the_results": {"notes": ["Every transition is moved up by 1.41 eV, which makes the least direct gap 2.06 eV, as in HSE06. The band gap in HSE06 is 1.97 eV, and without phonons nothing is absorbed between the two.", "The transition across r²SCAN+U's least direct gap is forbidden or nearly so: its Kane energy 2|p|²/m is under 0.01 eV. No transition at that point up to 3.0 eV higher has a mean Kane energy of 1 eV.", "Some polarisation reaches 1 per μm at 2.10 eV, and at 2.20 eV all of them do, a spread of 0.10 eV. The first polarisation lies nearly perpendicular to the ab plane and the last at 7° from a, 89° apart.", "Up to 9 eV, the mean ε₂, smoothed by 0.1 eV, has peaks of 11 at 3.3 eV and 5.5 at 5.2 eV.", "Light of 589 nm lies above the direct gap, so the index there is the real part of a complex one, which we haven't tested and which can change fast with the wavelength. The mean index rises by 0.1680 from 656 to 486 nm, for an Abbe number of 12.9, which doesn't count, since the crystal absorbs at or near those wavelengths.", "Sunlight (AM1.5G) offers 15.4 mA/cm² above the band gap of 1.97 eV, of which a film 500 nm thick on a mirror, with no reflection at its front, absorbs 12.1 by direct transitions. With only the radiative loss of a perfect absorber with that gap, a film's efficiency would be 18.5%. That is as uncertain as the absorption near the edge.", "The shift exceeds the gap that it corrects, so the strength of the absorption near the edge is uncertain. Where that absorption is strong, the index is uncertain too, even at long wavelengths. In a magnet one shift for all transitions is crude, and those within an ion's own shell, which colour many such crystals, are missing. If p, d or f levels of Np form a band edge, spin–orbit coupling mixes them, which can brighten a weak or forbidden transition, though not one that parity forbids, and can shrink the spread between polarisations. r²SCAN+U misplaces the f levels of Np, so the transitions from or to them are unreliable."]}, "run_times": {"this_property": ["HSE06 single point (20 atoms, 32 k-points, spin-polarised): 9.6 min on 16 vCPUs (Intel Xeon).", "r²SCAN+U single point with independent-particle optics, 2 runs (20 atoms, 192 k-points, spin-polarised): 2.6 min (1 k-point for the optics, 60 empty bands) and 42 min (90 empty bands, k·p interpolation between the k-points) on 16 vCPUs (Intel Xeon).", "Together these used 15 vCPU-hours."]}}